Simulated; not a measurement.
{"material": "amorphous Zr₀.₆Y₀.₄O₁.₈ on GaN", "family": "amorphous insulators on GaN and silicon carbide", "design": {"channel": "GaN", "host": "Zr", "guest": "Y", "share": 0.4, "nitrogen": 0}, "what": "band alignment of amorphous Zr₀.₆Y₀.₄O₁.₈ on GaN(0001)", "method": "The line-up is the mean of 10 stacks in r²SCAN, and the insulator's edges are the median of 6 vibrating cells in dielectric-dependent PBE0. All were quenched with the learned potential PET-MAD. The channel's edges are HSE06's, with spin–orbit coupling. The code is our DFT code, but for the channel's lattice and spin–orbit shift and the permittivity, which are VASP's. The interfaces are abrupt, with no interlayer. A stack has a gap if r²SCAN gives it over 0.3 eV at its one k-point. The others are averaged in, and the barriers are unsound if they are the majority. The optical permittivity is from r²SCAN in VASP.", "check_against_measurements": {"summary": "Barriers for holes were compared with 18 photoemission values from three groups, mostly of simple oxides on GaN. A change of insulator within one group's values was 0.63 eV off, against 1.03 eV for predicting no change, but among the metal oxides alone it was hardly better than predicting no change. Barriers for electrons failed the same check (1.6 eV off, no better than no change), and oxynitrides, the interface's own dipole and the other properties are unchecked.", "properties": {"barrier for holes": {"bar": "missed, with an error in a change of 0.63 eV, where 0.5 was allowed and predicting no change gives 1.03", "least_change_taken_as_resolved": "0.65 eV"}}, "failed": {"barrier for electrons": "an error in a change of 1.63 eV, against a bar of 0.50 and 1.60 for predicting no change"}}, "caveats": ["The hybrid's gaps of these glasses can miss those of real films by about 2 eV either way. Silica's is 9.9 eV against a measured 8.9 (Afanas'ev and Stesmans, 2000), and MgO's barriers on GaN are 2.3 eV for holes and 0.1 for electrons, against a measured 1.2 and 2.8 (Supardan and colleagues, 2019)."], "caution": "Some of these results are doubtful; see the notes after them.", "against_photoemission": "This very pair wasn't compared. In the check's ZrO₂ on GaN, the insulator's conduction edge over the channel's valence edge is 0.32 eV below one group's measured value, and the barrier for holes is 0.75 eV above one group's measured value. This design may miss by another amount.", "percent_of_stacks_with_a_gap": 100.0, "channel_gap_ev": 3.154, "values": {"electron_barrier_ev": 1.385, "hole_barrier_ev": 1.151, "insulator_gap_ev": 5.689, "density_g_cm3": 5.144, "optical_permittivity": 4.191}, "standard_errors_of_sampling": {"electron_barrier_ev": 0.097, "hole_barrier_ev": 0.089, "insulator_gap_ev": 0.065, "density_g_cm3": 0.059, "optical_permittivity": 0.045}, "definitions": "The barrier for holes is the channel's valence edge less the insulator's, and that for electrons is the insulator's conduction edge less the channel's. By our own rule, the glass's valence edge passes over one filled level for every 20 anions, which in oxides usually puts it 0.2 to 0.7 eV under the highest, and with nitrogen can put it further. Its conduction edge passes over up to as many empty levels that are spread over fewer than ten atoms.", "notes_on_the_results": {"known_limit": "Against 12 measured cases on GaN and SiC, ten of this method's conduction edges were within about 0.8 eV, as often high as low. MgO's was about 3 eV too low, and that of an oxide of Al and Ti 1.5 eV too high. So a change in the barrier for electrons between insulators was no better than predicting none. "}, "run_times": ["r²SCAN and HSE06 on the channel's crystal in our DFT code (4 atoms): 11 s on 16 vCPUs (Intel Xeon).", "melt, quench and vibrations of the glass with PET-MAD, 6 runs (98 atoms): 1,517 to 1,562 s each on 4 vCPUs (AMD EPYC).", "r²SCAN relaxation of the glass in our DFT code, 6 runs (98 atoms): 111 to 409 s each on 16 vCPUs (AMD EPYC).", "levels of the glass in our DFT code, once with HSE06 and twice with dielectric-dependent PBE0, 6 runs (98 atoms): 197 to 481 s each on 16 vCPUs (AMD EPYC, Intel Xeon).", "melt and quench of the insulator on the channel with PET-MAD, 10 runs (275 atoms): 709 to 1,829 s each on 16 vCPUs (AMD EPYC, Intel Xeon).", "r²SCAN relaxation of the stack in our DFT code, 10 runs (365 atoms): 313 to 678 s each on 16 vCPUs (AMD EPYC, Intel Xeon)."]}